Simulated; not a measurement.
{"formula": "Ag6GaSb", "space_group": "P4/mmm", "property": "electric field gradients and quadrupole couplings", "method": {"name": "r²SCAN", "program": "dft", "known_error": "In our tests on 74 crystals, 83 quadrupole couplings of various elements lay typically 10% from the measured ones, and within 25% four times in five, though small ones can be far off."}, "notes": ["The gradients are for atoms at rest. Vzz is the tensor's principal value of largest size. A coupling is the size of eQVzz/h, for the isotope's tabulated quadrupole moment Q (Stone, IAEA, INDC(NDS)-0833, 2021). A site's number counts its element's sites in the structure's order.", "Spin–orbit coupling is left out, which can move the gradients at and beside Sb. In our tests it moved some heavy elements' by next to nothing, and Bi's in Bi₂Se₃ by over half."], "caution": "Some of these results are doubtful; see the notes after them.", "values": {"sites": {"Ag1": {"Vzz_1e21_V_per_m2": -4.68, "asymmetry": 0.0}, "Ag2": {"Vzz_1e21_V_per_m2": 0.79, "asymmetry": 0.0}, "Ag3": {"Vzz_1e21_V_per_m2": -2.29, "asymmetry": 0.18}, "Ga": {"Vzz_1e21_V_per_m2": -1.0, "asymmetry": 0.0, "isotope": "69Ga", "quadrupole_coupling_size_MHz": 4.15, "highest_NQR_line_MHz": 2.08}, "Sb": {"Vzz_1e21_V_per_m2": 3.45, "asymmetry": 0.0, "Vzz_axis": "along c", "isotope": "121Sb", "quadrupole_coupling_size_MHz": 45.2, "highest_NQR_line_MHz": 13.6}}}, "structure": {"cell": {"a": 4.157, "c": 8.402}, "sites": [["Ag", "1a", 0, 0, 0], ["Ag", "1b", 0, 0, 0.5], ["Ag", "4i", 0, 0.5, 0.2364], ["Ga", "1c", 0.5, 0.5, 0], ["Sb", "1d", 0.5, 0.5, 0.5]], "relaxed_in": "r²SCAN", "starting_structure": "a calculated one from the Alexandria database"}, "ground_state": {"method": "r²SCAN", "program": "dft", "energy_above_hull_meV_per_atom": 98, "magnetic_order": "none"}, "notes_on_the_results": {"notes": ["At Sb, a coarser mesh of k-points changes the gradient by 7%.", "By Löwdin's projections, Sb's p orbital along the axis of Vzz holds 1.28 electrons, and the two across it 1.32 each on average. These counts move charge from anions to cations, so they compare only between sites with like neighbours, and to about 0.03 electron. In our tests an imbalance of under 0.2 electron followed the gradient poorly.", "At Ag1, Ag2, Ag3 and Ga, a coarser mesh of k-points may change the gradient by up to a quarter, or by 0.04 × 10²¹ V/m² where it is small."]}, "run_times": {"this_property": ["r²SCAN single point with electric field gradients (8 atoms, 2,700 k-points): 15 s on 16 vCPUs (AMD EPYC).", "r²SCAN single point with electric field gradients (8 atoms, 1,210 k-points): 21 s on 4 vCPUs (AMD EPYC).", "r²SCAN single point (8 atoms, 576 k-points): 23 s on 4 vCPUs (AMD EPYC).", "Together these used 6.9 vCPU-minutes."]}}